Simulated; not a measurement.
{"material": "amorphous Si₀.₈Ga₀.₂O₁.₉ on Ge", "family": "amorphous insulators on silicon, germanium and other cubic channels", "design": {"channel": "Ge", "host": "Si", "guest": "Ga", "share": 0.2, "nitrogen": 0}, "what": "one periodic stack of amorphous Si₀.₈Ga₀.₂O₁.₉ and Ge(001), with two interfaces", "formula": "Ga10Ge88O111Si40", "method": "A stack is periodic, with two abrupt interfaces on Ge(001), and has no native oxide, interlayer, hydrogen or fixed charge. The insulator has just enough extra anions to take the electrons of the faces' cut bonds. The insulator was melted and quenched between the faces by the learned potential PET-MAD, with every mass set to 25 u, under restraints that keep the channel whole, its back bonds free of anions, the anions apart and the film unpolarised. Then r²SCAN relaxed it for up to about eight steps at one k-point, with the channel's inner planes held, and lined up the two sides by the potentials at their atoms. The insulator's edges are medians over 6 cells of the glass alone, which PET-MAD quenched and r²SCAN relaxed. They are from PBE0 with 1/ε∞ of exact exchange, in one snapshot of PET-MAD's zero-point and 300 K vibrations. The channel's edges are HSE06's at r²SCAN's lattice, with the valence edge raised as spin–orbit coupling raises r²SCAN's. The code is our DFT code, but for the channel's lattice and spin–orbit shift and the glass's ε∞, which are VASP's.", "check_against_measurements": {"summary": "This method failed its check, against internal photoemission from one group on 12 channels and photoemission from seven groups on silicon. Between channels, a change in the insulator's conduction edge over the channel's valence edge was 0.68 eV off (root mean square), where 0.5 was allowed and predicting no change gives 0.70. A change of insulator was 0.69 eV off for electrons, against 0.64, and 0.87 for holes, against 0.92. Without silica, both were about twice as far off as predicting no change. Against internal photoemission, the conduction edges of insulators other than silica lay 0.5 eV too low on silicon, on average, and 0.5 eV too high on germanium. Barriers for holes were 0.7 eV too high on average, and Al₂O₃'s and HfO₂'s on silicon 0.9 to 2.3 eV too high. Nine of the alloy channels weren't compared, SiGe among them. The channel's gap, which the barrier for electrons subtracts, is unchecked, as are the density, the permittivity and the bonds.", "properties": {}}, "caveats": ["The potential feels no long-range field, and it sets where the ions near the interface end up, and so the interface's dipole. Melting eight pairs again in r²SCAN moved their mean barriers by up to 0.7 eV, and the standard errors leave that out.", "A stack has a gap if r²SCAN gives it over 0.3 eV at its one k-point. The others are averaged in, and the mean is unsound if they are the majority.", "By our own rule, a cell is partly crystallised if its cations' strongest Bragg peak is over half a perfect crystal's. Glassy ones have 0.15 to 0.4 of it, and some lie between.", "The hybrid's gaps of these glasses can miss those of real films by about 2 eV either way. Silica's is 9.9 eV against a measured 8.9 (Afanas'ev and Stesmans, 2000)."], "this_stack": {"electron_barrier_ev": 2.257, "hole_barrier_ev": 5.345, "r2scan_gap_at_one_k_point_ev": 0.521}, "mean_of_all_stacks": {"electron_barrier_ev": 3.318, "hole_barrier_ev": 4.284, "percent_with_a_gap": 90.0}, "partly_crystallised": false, "strongest_bragg_peak_of_the_cations": 0.264, "mean_atom_of_the_channel_faces": {"bonds_to_insulator_anions": 2.125, "bonds_to_insulator_cations": 0.125, "bonds_along_the_face": 0.0, "share_with_under_four_bonds": 0.0}, "largest_force_left_ev_angstrom": 0.097, "quench_ps": 13.8, "structure_from_learned_potential": {"lattice_angstrom": [[11.361, 0.0, 0.0], [0.0, 11.361, 0.0], [0.0, 0.0, 34.263]], "sites_fractional": [["Ge", 0.9784, 0.9846, 0.4098], ["Ge", 0.269, 0.2343, 0.4227], ["Ge", 0.9794, 0.4748, 0.4105], ["Ge", 0.2576, 0.707, 0.4202], ["Ge", 0.5442, 0.0031, 0.4294], ["Ge", 0.7753, 0.2549, 0.4161], ["Ge", 0.5659, 0.5172, 0.431], ["Ge", 0.7838, 0.7666, 0.414], ["Ge", 0.1418, 0.3701, 0.3774], ["Ge", 0.399, 0.1166, 0.3809], ["Ge", 0.1438, 0.8707, 0.3802], ["Ge", 0.3913, 0.5981, 0.3745], ["Ge", 0.6344, 0.3811, 0.3774], ["Ge", 0.8676, 0.1177, 0.3683], ["Ge", 0.6324, 0.8745, 0.3761], ["Ge", 0.8805, 0.6227, 0.3709], ["Ge", 0.0055, 0.2504, 0.3337], ["Ge", 0.2597, 0.0011, 0.336], ["Ge", 0.0103, 0.7556, 0.3338], ["Ge", 0.2506, 0.4992, 0.332], ["Ge", 0.5031, 0.2534, 0.3358], ["Ge", 0.7434, 0.9944, 0.3299], ["Ge", 0.4964, 0.7476, 0.3345], ["Ge", 0.7506, 0.5018, 0.3315], ["Ge", 0.125, 0.125, 0.2901], ["Ge", 0.375, 0.375, 0.2901], ["Ge", 0.125, 0.625, 0.2901], ["Ge", 0.375, 0.875, 0.2901], ["Ge", 0.625, 0.125, 0.2901], ["Ge", 0.875, 0.375, 0.2901], ["Ge", 0.625, 0.625, 0.2901], ["Ge", 0.875, 0.875, 0.2901], ["Ge", 0.0, 0.0, 0.2487], ["Ge", 0.25, 0.25, 0.2487], ["Ge", 0.0, 0.5, 0.2487], ["Ge", 0.25, 0.75, 0.2487], ["Ge", 0.5, 0.0, 0.2487], ["Ge", 0.75, 0.25, 0.2487], ["Ge", 0.5, 0.5, 0.2487], ["Ge", 0.75, 0.75, 0.2487], ["Ge", 0.125, 0.375, 0.2072], ["Ge", 0.375, 0.125, 0.2072], ["Ge", 0.125, 0.875, 0.2072], ["Ge", 0.375, 0.625, 0.2072], ["Ge", 0.625, 0.375, 0.2072], ["Ge", 0.875, 0.125, 0.2072], ["Ge", 0.625, 0.875, 0.2072], ["Ge", 0.875, 0.625, 0.2072], ["Ge", 0.0, 0.25, 0.1658], ["Ge", 0.25, 0.0, 0.1658], ["Ge", 0.0, 0.75, 0.1658], ["Ge", 0.25, 0.5, 0.1658], ["Ge", 0.5, 0.25, 0.1658], ["Ge", 0.75, 0.0, 0.1658], ["Ge", 0.5, 0.75, 0.1658], ["Ge", 0.75, 0.5, 0.1658], ["Ge", 0.125, 0.125, 0.1243], ["Ge", 0.375, 0.375, 0.1243], ["Ge", 0.125, 0.625, 0.1243], ["Ge", 0.375, 0.875, 0.1243], ["Ge", 0.625, 0.125, 0.1243], ["Ge", 0.875, 0.375, 0.1243], ["Ge", 0.625, 0.625, 0.1243], ["Ge", 0.875, 0.875, 0.1243], ["Ge", 0.9988, 0.0066, 0.0813], ["Ge", 0.2565, 0.2453, 0.0851], ["Ge", 0.005, 0.4981, 0.0844], ["Ge", 0.2511, 0.7511, 0.0838], ["Ge", 0.5082, 0.9917, 0.0843], ["Ge", 0.7486, 0.2497, 0.0817], ["Ge", 0.5003, 0.5036, 0.0823], ["Ge", 0.7535, 0.7458, 0.0823], ["Ge", 0.1529, 0.3907, 0.0479], ["Ge", 0.3816, 0.116, 0.0469], ["Ge", 0.1221, 0.8692, 0.043], ["Ge", 0.3947, 0.651, 0.0427], ["Ge", 0.6211, 0.3741, 0.0408], ["Ge", 0.885, 0.1456, 0.0383], ["Ge", 0.6395, 0.8823, 0.0415], ["Ge", 0.8722, 0.6084, 0.0423], ["Ge", 0.0144, 0.3026, 0.0052], ["Ge", 0.2657, 0.9828, 0.0071], ["Ge", 0.9864, 0.7467, 0.0047], ["Ge", 0.2641, 0.5316, 0.0063], ["Ge", 0.4875, 0.2474, 0.0032], ["Ge", 0.7869, 0.9859, 0.0016], ["Ge", 0.5393, 0.749, 0.9973], ["Ge", 0.7294, 0.5057, 0.9969], ["O", 0.393, 0.3853, 0.7719], ["Si", 0.601, 0.9814, 0.848], ["O", 0.8108, 0.8745, 0.7602], ["O", 0.9674, 0.1229, 0.781], ["O", 0.3947, 0.4364, 0.7017], ["Si", 0.4404, 0.3433, 0.4877], ["O", 0.3423, 0.2577, 0.4683], ["O", 0.1013, 0.8976, 0.5671], ["Si", 0.1853, 0.4129, 0.6297], ["O", 0.7374, 0.9084, 0.6729], ["O", 0.1604, 0.4904, 0.9141], ["O", 0.583, 0.4557, 0.8931], ["Si", 0.0492, 0.9835, 0.6855], ["O", 0.2161, 0.7789, 0.7568], ["O", 0.3745, 0.5573, 0.8873], ["O", 0.9769, 0.5428, 0.8224], ["Si", 0.2891, 0.711, 0.7908], ["O", 0.3452, 0.2663, 0.9789], ["Si", 0.0653, 0.1302, 0.4746], ["Ga", 0.3127, 0.5714, 0.6831], ["Si", 0.8169, 0.1344, 0.5755], ["Ga", 0.8334, 0.7272, 0.776], ["O", 0.6963, 0.4684, 0.6896], ["Si", 0.936, 0.3742, 0.5947], ["O", 0.5388, 0.2274, 0.9532], ["O", 0.9777, 0.0696, 0.9495], ["O", 0.8627, 0.4719, 0.6206], ["O", 0.6194, 0.6145, 0.9978], ["Si", 0.4743, 0.7508, 0.4648], ["O", 0.9695, 0.4091, 0.7015], ["Si", 0.0534, 0.4133, 0.739], ["Ga", 0.1709, 0.8847, 0.6114], ["O", 0.6368, 0.9028, 0.8861], ["O", 0.3374, 0.1959, 0.7224], ["Si", 0.3747, 0.8458, 0.6691], ["O", 0.2411, 0.9729, 0.8665], ["O", 0.8481, 0.2624, 0.5947], ["O", 0.4518, 0.4524, 0.4579], ["O", 0.2047, 0.0162, 0.9576], ["O", 0.6716, 0.5253, 0.4703], ["O", 0.1363, 0.1791, 0.9047], ["Si", 0.8923, 0.7498, 0.9165], ["Si", 0.3564, 0.8968, 0.855], ["O", 0.7663, 0.2447, 0.4678], ["Si", 0.7892, 0.0368, 0.6594], ["O", 0.6418, 0.6939, 0.6939], ["Ga", 0.0571, 0.5358, 0.9511], ["O", 0.9205, 0.8863, 0.9111], ["Ga", 0.5536, 0.3663, 0.6875], ["O", 0.9061, 0.895, 0.5242], ["O", 0.7264, 0.1468, 0.5381], ["O", 0.5943, 0.8797, 0.7344], ["O", 0.26, 0.4493, 0.5908], ["O", 0.3149, 0.8503, 0.6266], ["O", 0.1826, 0.5253, 0.6592], ["O", 0.3643, 0.1152, 0.6511], ["O", 0.5512, 0.7904, 0.9484], ["O", 0.0334, 0.6846, 0.5067], ["O", 0.7602, 0.0168, 0.9514], ["O", 0.0788, 0.548, 0.7525], ["Si", 0.3814, 0.2444, 0.6316], ["Si", 0.0106, 0.9741, 0.5409], ["Si", 0.0719, 0.5801, 0.4786], ["O", 0.3892, 0.842, 0.8976], ["O", 0.3589, 0.716, 0.6897], ["O", 0.1514, 0.0858, 0.6916], ["O", 0.6214, 0.0661, 0.47], ["Si", 0.7186, 0.4247, 0.9033], ["O", 0.1186, 0.2107, 0.9822], ["Si", 0.5074, 0.5544, 0.8698], ["O", 0.7238, 0.1402, 0.6848], ["O", 0.968, 0.6871, 0.9532], ["O", 0.9547, 0.0717, 0.4524], ["Si", 0.8971, 0.2454, 0.7827], ["O", 0.3521, 0.797, 0.8215], ["O", 0.182, 0.2892, 0.544], ["O", 0.5523, 0.7076, 0.5024], ["O", 0.5147, 0.8627, 0.6624], ["O", 0.9688, 0.4177, 0.9736], ["Si", 0.8729, 0.5959, 0.8498], ["O", 0.1899, 0.6355, 0.815], ["O", 0.7412, 0.2866, 0.8953], ["Si", 0.7713, 0.1883, 0.8626], ["O", 0.1435, 0.6174, 0.4392], ["Ga", 0.2483, 0.1338, 0.8702], ["O", 0.558, 0.2707, 0.5], ["O", 0.5836, 0.2691, 0.7273], ["O", 0.6841, 0.0779, 0.7593], ["O", 0.3411, 0.5028, 0.9623], ["O", 0.0825, 0.8869, 0.6538], ["O", 0.3509, 0.3407, 0.9067], ["O", 0.0053, 0.7419, 0.7818], ["Si", 0.1084, 0.1227, 0.9457], ["O", 0.8309, 0.2517, 0.8251], ["O", 0.1859, 0.3628, 0.7322], ["O", 0.0385, 0.9107, 0.7264], ["O", 0.3768, 0.6198, 0.7697], ["O", 0.5764, 0.5315, 0.7497], ["O", 0.057, 0.3588, 0.6207], ["O", 0.5052, 0.5201, 0.8239], ["Si", 0.4644, 0.5101, 0.779], ["Si", 0.3022, 0.3459, 0.5603], ["Si", 0.6978, 0.1855, 0.7289], ["O", 0.8597, 0.0944, 0.8834], ["Si", 0.0947, 0.8521, 0.764], ["O", 0.3837, 0.9115, 0.9822], ["O", 0.7654, 0.0606, 0.6134], ["O", 0.9431, 0.0777, 0.5656], ["Si", 0.6854, 0.9375, 0.7654], ["O", 0.5385, 0.6761, 0.429], ["O", 0.976, 0.4018, 0.5506], ["Si", 0.6824, 0.6484, 0.4941], ["O", 0.3345, 0.7225, 0.4659], ["O", 0.9001, 0.3424, 0.4101], ["Si", 0.3012, 0.4747, 0.9172], ["O", 0.6469, 0.9131, 0.81], ["O", 0.5686, 0.6803, 0.8779], ["O", 0.1371, 0.6131, 0.9915], ["O", 0.2662, 0.312, 0.6503], ["O", 0.1695, 0.1295, 0.4423], ["Ga", 0.1089, 0.0966, 0.8006], ["O", 0.8056, 0.262, 0.7469], ["O", 0.9465, 0.6745, 0.8813], ["O", 0.0961, 0.044, 0.5107], ["O", 0.7444, 0.4592, 0.9483], ["O", 0.9032, 0.858, 0.4262], ["O", 0.3896, 0.3973, 0.5283], ["Si", 0.0788, 0.3577, 0.5204], ["O", 0.2133, 0.1902, 0.8226], ["O", 0.3734, 0.1173, 0.9118], ["O", 0.4797, 0.8907, 0.4576], ["O", 0.4594, 0.9916, 0.844], ["Si", 0.6684, 0.1799, 0.4947], ["O", 0.5047, 0.3076, 0.6425], ["Si", 0.6778, 0.5831, 0.7208], ["O", 0.1396, 0.4739, 0.5018], ["Si", 0.6251, 0.837, 0.6901], ["Ga", 0.3513, 0.9572, 0.9311], ["O", 0.3325, 0.9508, 0.7], ["O", 0.877, 0.8591, 0.9968], ["O", 0.7532, 0.7294, 0.9213], ["Ga", 0.8875, 0.746, 0.5101], ["O", 0.9945, 0.3483, 0.7762], ["O", 0.7702, 0.6524, 0.5308], ["Si", 0.2957, 0.0883, 0.6918], ["Si", 0.0657, 0.6105, 0.7942], ["Ga", 0.8519, 0.4488, 0.6711], ["O", 0.7624, 0.7402, 0.4659], ["O", 0.7883, 0.6765, 0.8238], ["O", 0.9257, 0.045, 0.6739], ["Si", 0.4035, 0.2405, 0.9353], ["O", 0.9562, 0.5165, 0.4598], ["O", 0.3687, 0.2426, 0.585], ["O", 0.0317, 0.2624, 0.4892], ["O", 0.6542, 0.113, 0.8521], ["O", 0.8011, 0.6074, 0.7416], ["Si", 0.325, 0.3368, 0.7325], ["Si", 0.8741, 0.0167, 0.9222], ["O", 0.1211, 0.9408, 0.7987], ["O", 0.8068, 0.4958, 0.8745], ["Si", 0.6225, 0.7761, 0.9077]]}, "structure_after_r2scan": {"lattice_angstrom": [[11.361, 0.0, 0.0], [0.0, 11.361, 0.0], [0.0, 0.0, 34.263]], "sites_fractional": [["Ge", 0.9791, 0.9822, 0.4071], ["Ge", 0.2628, 0.2385, 0.4177], ["Ge", 0.9748, 0.4729, 0.4063], ["Ge", 0.2619, 0.6966, 0.4162], ["Ge", 0.5369, 0.9991, 0.4231], ["Ge", 0.7713, 0.2521, 0.4119], ["Ge", 0.5821, 0.5111, 0.4351], ["Ge", 0.7826, 0.7656, 0.4105], ["Ge", 0.1407, 0.3744, 0.375], ["Ge", 0.394, 0.118, 0.3785], ["Ge", 0.1463, 0.8684, 0.3798], ["Ge", 0.3975, 0.5874, 0.3717], ["Ge", 0.6317, 0.3845, 0.3775], ["Ge", 0.8701, 0.1157, 0.366], ["Ge", 0.6332, 0.8741, 0.3735], ["Ge", 0.8786, 0.6219, 0.3683], ["Ge", 0.0058, 0.2515, 0.3325], ["Ge", 0.2571, 0.9989, 0.3344], ["Ge", 0.0108, 0.7567, 0.3329], ["Ge", 0.2504, 0.5014, 0.3297], ["Ge", 0.503, 0.2547, 0.3348], ["Ge", 0.7442, 0.9945, 0.3282], ["Ge", 0.4951, 0.7458, 0.3333], ["Ge", 0.7483, 0.5, 0.3304], ["Ge", 0.125, 0.125, 0.2901], ["Ge", 0.375, 0.375, 0.2901], ["Ge", 0.125, 0.625, 0.2901], ["Ge", 0.375, 0.875, 0.2901], ["Ge", 0.625, 0.125, 0.2901], ["Ge", 0.875, 0.375, 0.2901], ["Ge", 0.625, 0.625, 0.2901], ["Ge", 0.875, 0.875, 0.2901], ["Ge", 0.0, 0.0, 0.2487], ["Ge", 0.25, 0.25, 0.2487], ["Ge", 0.0, 0.5, 0.2487], ["Ge", 0.25, 0.75, 0.2487], ["Ge", 0.5, 0.0, 0.2487], ["Ge", 0.75, 0.25, 0.2487], ["Ge", 0.5, 0.5, 0.2487], ["Ge", 0.75, 0.75, 0.2487], ["Ge", 0.125, 0.375, 0.2072], ["Ge", 0.375, 0.125, 0.2072], ["Ge", 0.125, 0.875, 0.2072], ["Ge", 0.375, 0.625, 0.2072], ["Ge", 0.625, 0.375, 0.2072], ["Ge", 0.875, 0.125, 0.2072], ["Ge", 0.625, 0.875, 0.2072], ["Ge", 0.875, 0.625, 0.2072], ["Ge", 0.0, 0.25, 0.1658], ["Ge", 0.25, 0.0, 0.1658], ["Ge", 0.0, 0.75, 0.1658], ["Ge", 0.25, 0.5, 0.1658], ["Ge", 0.5, 0.25, 0.1658], ["Ge", 0.75, 0.0, 0.1658], ["Ge", 0.5, 0.75, 0.1658], ["Ge", 0.75, 0.5, 0.1658], ["Ge", 0.125, 0.125, 0.1243], ["Ge", 0.375, 0.375, 0.1243], ["Ge", 0.125, 0.625, 0.1243], ["Ge", 0.375, 0.875, 0.1243], ["Ge", 0.625, 0.125, 0.1243], ["Ge", 0.875, 0.375, 0.1243], ["Ge", 0.625, 0.625, 0.1243], ["Ge", 0.875, 0.875, 0.1243], ["Ge", 0.9945, 0.0079, 0.0811], ["Ge", 0.2527, 0.2498, 0.0843], ["Ge", 0.0002, 0.5009, 0.0833], ["Ge", 0.2486, 0.7527, 0.0828], ["Ge", 0.5027, 0.9937, 0.0832], ["Ge", 0.7444, 0.2511, 0.081], ["Ge", 0.4965, 0.5051, 0.0811], ["Ge", 0.7487, 0.7471, 0.0816], ["Ge", 0.1415, 0.3879, 0.0451], ["Ge", 0.3711, 0.1152, 0.0449], ["Ge", 0.1099, 0.8648, 0.0418], ["Ge", 0.3818, 0.644, 0.0395], ["Ge", 0.6127, 0.372, 0.0383], ["Ge", 0.8746, 0.1413, 0.0368], ["Ge", 0.6274, 0.8764, 0.0391], ["Ge", 0.8603, 0.6055, 0.0401], ["Ge", 0.0013, 0.2966, 0.0034], ["Ge", 0.2463, 0.9849, 0.0061], ["Ge", 0.9714, 0.7435, 0.0021], ["Ge", 0.2451, 0.5304, 0.0022], ["Ge", 0.4753, 0.2447, 0.0007], ["Ge", 0.7754, 0.9803, 0.0002], ["Ge", 0.5244, 0.7422, 0.9943], ["Ge", 0.716, 0.5034, 0.9928], ["O", 0.3731, 0.3762, 0.7688], ["Si", 0.5585, 0.9744, 0.8448], ["O", 0.777, 0.8807, 0.7593], ["O", 0.9591, 0.1047, 0.7953], ["O", 0.37, 0.4241, 0.699], ["Si", 0.4326, 0.335, 0.4857], ["O", 0.3305, 0.2597, 0.4641], ["O", 0.1063, 0.9063, 0.5573], ["Si", 0.1674, 0.4091, 0.6264], ["O", 0.7107, 0.9004, 0.6678], ["O", 0.1304, 0.4834, 0.9103], ["O", 0.5514, 0.4504, 0.893], ["Si", 0.0213, 0.9758, 0.6783], ["O", 0.1872, 0.749, 0.7489], ["O", 0.3422, 0.5425, 0.8799], ["O", 0.9353, 0.5427, 0.8165], ["Si", 0.2557, 0.6995, 0.7875], ["O", 0.3291, 0.2683, 0.9777], ["Si", 0.052, 0.1435, 0.469], ["Ga", 0.2901, 0.5615, 0.6827], ["Si", 0.806, 0.1291, 0.5719], ["Ga", 0.8052, 0.732, 0.7731], ["O", 0.6744, 0.4638, 0.6862], ["Si", 0.9179, 0.3725, 0.591], ["O", 0.5176, 0.2247, 0.949], ["O", 0.9523, 0.0662, 0.9447], ["O", 0.8436, 0.4677, 0.6176], ["O", 0.611, 0.6149, 0.9862], ["Si", 0.4728, 0.7475, 0.461], ["O", 0.9435, 0.3936, 0.6987], ["Si", 0.0251, 0.3975, 0.7374], ["Ga", 0.1551, 0.8829, 0.6042], ["O", 0.5934, 0.8958, 0.8827], ["O", 0.3132, 0.1869, 0.7192], ["Si", 0.3512, 0.8347, 0.667], ["O", 0.1906, 0.9877, 0.85], ["O", 0.8313, 0.2598, 0.5899], ["O", 0.4592, 0.4435, 0.4568], ["O", 0.1797, 0.0099, 0.9552], ["O", 0.6709, 0.5297, 0.4778], ["O", 0.1093, 0.1677, 0.8999], ["Si", 0.8623, 0.7435, 0.9142], ["Si", 0.3052, 0.9014, 0.8487], ["O", 0.751, 0.2421, 0.4633], ["Si", 0.763, 0.0301, 0.6559], ["O", 0.6187, 0.6831, 0.6859], ["Ga", 0.0313, 0.5298, 0.9489], ["O", 0.8913, 0.8796, 0.9067], ["Ga", 0.5327, 0.3575, 0.6862], ["O", 0.9062, 0.9116, 0.5156], ["O", 0.7203, 0.1359, 0.5331], ["O", 0.5674, 0.856, 0.7302], ["O", 0.2458, 0.4442, 0.5882], ["O", 0.2859, 0.8333, 0.6254], ["O", 0.1636, 0.522, 0.6556], ["O", 0.3342, 0.1046, 0.6481], ["O", 0.5109, 0.7842, 0.9442], ["O", 0.0299, 0.6972, 0.4989], ["O", 0.7357, 0.0088, 0.9501], ["O", 0.0436, 0.5342, 0.7496], ["Si", 0.357, 0.2347, 0.6298], ["Si", 0.0085, 0.9868, 0.5353], ["Si", 0.0646, 0.5857, 0.4734], ["O", 0.3186, 0.849, 0.8924], ["O", 0.3441, 0.7041, 0.6871], ["O", 0.1249, 0.0734, 0.6883], ["O", 0.6155, 0.0566, 0.4643], ["Si", 0.6894, 0.4187, 0.9], ["O", 0.1, 0.2083, 0.9765], ["Si", 0.4795, 0.545, 0.867], ["O", 0.6917, 0.1304, 0.6807], ["O", 0.9397, 0.6787, 0.9498], ["O", 0.9445, 0.0745, 0.4483], ["Si", 0.8813, 0.2164, 0.7843], ["O", 0.3087, 0.7978, 0.8161], ["O", 0.1651, 0.292, 0.5394], ["O", 0.5513, 0.7235, 0.5], ["O", 0.4891, 0.8572, 0.658], ["O", 0.9486, 0.4103, 0.9721], ["Si", 0.8344, 0.5942, 0.8457], ["O", 0.1536, 0.6281, 0.8114], ["O", 0.7064, 0.2806, 0.8906], ["Si", 0.7353, 0.1779, 0.8596], ["O", 0.1413, 0.6136, 0.4342], ["Ga", 0.2342, 0.1504, 0.8682], ["O", 0.5445, 0.2537, 0.4975], ["O", 0.5811, 0.2744, 0.7268], ["O", 0.6262, 0.0647, 0.7531], ["O", 0.3167, 0.5032, 0.9564], ["O", 0.0447, 0.9053, 0.6391], ["O", 0.3185, 0.33, 0.9039], ["O", 0.9785, 0.7403, 0.7753], ["Si", 0.0841, 0.1156, 0.9418], ["O", 0.7927, 0.2388, 0.8212], ["O", 0.1614, 0.3555, 0.7296], ["O", 0.0134, 0.8753, 0.7125], ["O", 0.35, 0.6082, 0.77], ["O", 0.5472, 0.5294, 0.7447], ["O", 0.0395, 0.3566, 0.6162], ["O", 0.4908, 0.5087, 0.8209], ["Si", 0.4427, 0.5016, 0.7769], ["Si", 0.2865, 0.3404, 0.5576], ["Si", 0.6764, 0.1694, 0.7264], ["O", 0.822, 0.0838, 0.8805], ["Si", 0.075, 0.8382, 0.7525], ["O", 0.3655, 0.9159, 0.9808], ["O", 0.751, 0.0555, 0.6094], ["O", 0.9366, 0.0784, 0.5635], ["Si", 0.6436, 0.9277, 0.7625], ["O", 0.5436, 0.6663, 0.428], ["O", 0.9581, 0.4042, 0.547], ["Si", 0.6815, 0.6618, 0.4953], ["O", 0.3358, 0.7089, 0.4626], ["O", 0.8971, 0.3397, 0.4076], ["Si", 0.2709, 0.4677, 0.9129], ["O", 0.5966, 0.9035, 0.8061], ["O", 0.5338, 0.6744, 0.8747], ["O", 0.1172, 0.6117, 0.9866], ["O", 0.2426, 0.3052, 0.6474], ["O", 0.1513, 0.1427, 0.4349], ["Ga", 0.111, 0.074, 0.8062], ["O", 0.802, 0.2055, 0.7448], ["O", 0.9097, 0.667, 0.8779], ["O", 0.0892, 0.065, 0.5061], ["O", 0.7303, 0.453, 0.9436], ["O", 0.9062, 0.8523, 0.422], ["O", 0.379, 0.387, 0.5262], ["Si", 0.0627, 0.3645, 0.5167], ["O", 0.2067, 0.1969, 0.8189], ["O", 0.3483, 0.1128, 0.9101], ["O", 0.4642, 0.8834, 0.4476], ["O", 0.4168, 0.9896, 0.8414], ["Si", 0.6589, 0.1696, 0.4904], ["O", 0.4813, 0.2935, 0.6421], ["Si", 0.6519, 0.5801, 0.7167], ["O", 0.1251, 0.4815, 0.4994], ["Si", 0.6002, 0.826, 0.685], ["Ga", 0.3276, 0.9528, 0.931], ["O", 0.3067, 0.9398, 0.6972], ["O", 0.8715, 0.8604, 0.99], ["O", 0.7213, 0.7282, 0.9178], ["Ga", 0.8867, 0.7611, 0.5045], ["O", 0.9684, 0.3263, 0.7733], ["O", 0.7707, 0.6792, 0.531], ["Si", 0.2687, 0.0775, 0.6896], ["Si", 0.0304, 0.6059, 0.7896], ["Ga", 0.8297, 0.4424, 0.6681], ["O", 0.7612, 0.7413, 0.4628], ["O", 0.7544, 0.681, 0.82], ["O", 0.8962, 0.041, 0.6729], ["Si", 0.3801, 0.2373, 0.9341], ["O", 0.9483, 0.5241, 0.4546], ["O", 0.3463, 0.2343, 0.583], ["O", 0.0168, 0.2756, 0.4832], ["O", 0.6174, 0.1037, 0.8478], ["O", 0.7718, 0.6125, 0.7383], ["Si", 0.3, 0.3269, 0.7308], ["Si", 0.846, 0.0096, 0.9197], ["O", 0.1243, 0.9456, 0.776], ["O", 0.7648, 0.4907, 0.8674], ["Si", 0.5891, 0.7692, 0.905]]}, "definitions": "The barrier for holes is the channel's valence edge less the insulator's, and that for electrons is the insulator's conduction edge less the channel's. By our own rule, the glass's valence edge passes over one filled level for every 20 anions, which in oxides usually puts it 0.2 to 0.7 eV under the highest, and with nitrogen can put it further. Its conduction edge passes over up to as many empty levels that are spread over fewer than ten atoms.", "run_times": ["r²SCAN and HSE06 on the channel's crystal in our DFT code (8 atoms): 44 s on 16 vCPUs (Intel Xeon).", "melt, quench and vibrations of the glass with PET-MAD, 6 runs (116 atoms): 928 to 2,333 s each on 4 vCPUs (AMD EPYC, Intel Xeon).", "r²SCAN relaxation of the glass in our DFT code, 6 runs (116 atoms): 116 to 770 s each on 16 vCPUs (AMD EPYC, Intel Xeon).", "levels of the glass in our DFT code, once with HSE06 and twice with dielectric-dependent PBE0, 6 runs (116 atoms): 387 to 1,150 s each on 16 vCPUs (AMD EPYC, Intel Xeon).", "melt and quench of the insulator on the channel with PET-MAD, 10 runs (249 atoms): 586 to 1,186 s each on 16 vCPUs (Intel Xeon).", "r²SCAN relaxation of the stack in our DFT code, 10 runs (249 atoms): 223 to 527 s each on 16 vCPUs (AMD EPYC, Intel Xeon)."]}